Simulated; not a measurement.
{"formula": "Sr3LaAl3TaO12", "space_group": "Amm2", "property": "electric field gradients and quadrupole couplings", "method": {"name": "r²SCAN", "program": "dft", "known_error": "In our tests on 74 crystals, none a known magnet or with a U, 83 quadrupole couplings lay typically 10% from the measured ones, but small ones can be far off, and in four salts with nearly degenerate d orbitals Fe's Mössbauer splittings were mostly 1.6 to 3 times too large."}, "notes": ["The gradients are for atoms at rest. Vzz is the tensor's principal value of largest size. A coupling is the size of eQVzz/h, for the isotope's tabulated quadrupole moment Q (Stone, IAEA, INDC(NDS)-0833, 2021). A site's number counts its element's sites in the structure's order.", "Spin–orbit coupling is left out, which can move the gradients at and beside Ta. In our tests it moved some heavy elements' by next to nothing, and Bi's in Bi₂Se₃ by over half.", "The gradients are those of the magnetic state, whose order, uneven filling of the orbitals or slight distortion can give a site a gradient or an asymmetry that the structure's symmetry forbids. Where it makes a site's atoms differ, the largest is given. An NQR line leaves out the hyperfine field of that order, which would split it.", "The remaining notes are on the crystal's structure and ground state.", "Without a U, r²SCAN can turn an insulating oxide or halide with moments into a metal.", "r²SCAN can give a metal moments that are too large, or that the real one lacks, and can choose the wrong order."], "caution": "Some of these results are doubtful; see the notes after them.", "structure": {"cell": {"a": 3.886, "b": 10.851, "c": 10.89}, "sites": [["Sr", "2a", 0, 0, 0], ["Sr", "4d", 0, 0.2394, 0.2357], ["La", "2a", 0, 0, 0.4726], ["Al", "2b", 0.5, 0, 0.234], ["Al", "4e", 0.5, 0.2496, 0.9874], ["Ta", "2b", 0.5, 0, 0.7397], ["O", "2a", 0, 0, 0.2405], ["O", "2a", 0, 0, 0.7337], ["O", "4d", 0, 0.2445, 0.4859], ["O", "4e", 0.5, 0.1212, 0.3645], ["O", "4e", 0.5, 0.1243, 0.6076], ["O", "4e", 0.5, 0.1258, 0.1119], ["O", "4e", 0.5, 0.1282, 0.8633]], "relaxed_in": "r²SCAN", "starting_structure": "a calculated one from the Materials Project"}, "values": {"sites": {"Sr1": {"Vzz_1e21_V_per_m2": 2.08, "asymmetry": 0.29, "isotope": "87Sr", "quadrupole_coupling_size_MHz": 15.4, "highest_NQR_line_MHz": 2.54}, "Sr2": {"Vzz_1e21_V_per_m2": -1.5, "asymmetry": 0.88, "isotope": "87Sr", "quadrupole_coupling_size_MHz": 11.0, "highest_NQR_line_MHz": 1.72}, "La": {"Vzz_1e21_V_per_m2": -4.15, "asymmetry": 0.98, "isotope": "139La", "quadrupole_coupling_size_MHz": 20.7, "highest_NQR_line_MHz": 3.97}, "Al1": {"Vzz_1e21_V_per_m2": 0.55, "asymmetry": 0.24, "Vzz_axis": "along a (towards a neighbouring O)", "isotope": "27Al", "quadrupole_coupling_size_MHz": 1.97, "highest_NQR_line_MHz": 0.583}, "Al2": {"Vzz_1e21_V_per_m2": 0.23, "asymmetry": 0.56, "Vzz_axis": "along a (towards a neighbouring O)", "isotope": "27Al", "quadrupole_coupling_size_MHz": 0.812, "highest_NQR_line_MHz": 0.231}, "Ta": {"Vzz_1e21_V_per_m2": 4.46, "asymmetry": 0.67, "isotope": "181Ta", "quadrupole_coupling_size_MHz": 342, "highest_NQR_line_MHz": 69.7}, "O1": {"Vzz_1e21_V_per_m2": 2.26, "asymmetry": 0.07, "isotope": "17O", "quadrupole_coupling_size_MHz": 1.4, "highest_NQR_line_MHz": 0.419}, "O2": {"Vzz_1e21_V_per_m2": 0.6, "asymmetry": 0.85, "isotope": "17O", "quadrupole_coupling_size_MHz": 0.371, "highest_NQR_line_MHz": 0.101}, "O3": {"Vzz_1e21_V_per_m2": -4.16, "asymmetry": 0.2, "isotope": "17O", "quadrupole_coupling_size_MHz": 2.58, "highest_NQR_line_MHz": 0.767}, "O4": {"Vzz_1e21_V_per_m2": -1.59, "asymmetry": 0.71, "isotope": "17O", "quadrupole_coupling_size_MHz": 0.984, "highest_NQR_line_MHz": 0.273}, "O5": {"Vzz_1e21_V_per_m2": 0.75, "asymmetry": 0.18, "isotope": "17O", "quadrupole_coupling_size_MHz": 0.466, "highest_NQR_line_MHz": 0.139}, "O6": {"Vzz_1e21_V_per_m2": 2.12, "asymmetry": 0.99, "isotope": "17O", "quadrupole_coupling_size_MHz": 1.31, "highest_NQR_line_MHz": 0.347}, "O7": {"Vzz_1e21_V_per_m2": 0.78, "asymmetry": 0.29, "isotope": "17O", "quadrupole_coupling_size_MHz": 0.486, "highest_NQR_line_MHz": 0.143}}}, "ground_state": {"method": "r²SCAN", "program": "dft", "energy_above_hull_meV_per_atom": 55, "magnetic_order": "ferromagnetic", "kind_of_order_is_decided_in_this_method": false}, "notes_on_the_results": {"notes": ["By Löwdin's projections, Al1's p orbital along the axis of Vzz holds 0.45 electrons, and the two across it 0.45 each on average; Al2's p orbital along the axis of Vzz holds 0.45 electrons, and the two across it 0.45 each on average. These counts move charge from anions to cations, so they compare only between sites with like neighbours, and to about 0.03 electron. In our tests an imbalance of under 0.2 electron followed the gradient poorly.", "At Sr1, Sr2, La, Ta, O1, O2, O3, O4, O5, O6 and O7, a coarser mesh of k-points may change the gradient by up to a quarter, or by 0.04 × 10²¹ V/m² where it is small.", "Where the asymmetry is near 1, Vzz's sign and axis say little.", "The remaining notes are on the crystal's structure and ground state.", "Another structure of this formula, one from the Materials Project in space group Cmmm, lies 14 meV per atom below the crystal.", "The magnetic order is undecided, since the lowest states are too close to rank with confidence.", "The ground state's Fermi level lies about 0.4 eV below a gap of about 3.2 eV, with 1 hole between them for every 20 atoms. A functional without exact exchange, or a high symmetry, can spread out a carrier that the real crystal traps."]}, "run_times": {"this_property": ["r²SCAN single point with electric field gradients, 2 runs (20 atoms, spin-polarised): 72 s (400 k-points) and 1.7 min (800 k-points) on 16 vCPUs (AMD EPYC).", "r²SCAN single point (20 atoms, 400 k-points, spin-polarised): 87 s on 16 vCPUs (AMD EPYC).", "Together these used 70 vCPU-minutes."]}}